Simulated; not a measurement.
{"formula": "Sc5CP2", "space_group": "Pbam", "property": "electric field gradients and quadrupole couplings", "method": {"name": "r²SCAN", "program": "dft", "known_error": "In our tests on 74 crystals, 83 quadrupole couplings of various elements lay typically 10% from the measured ones, and within 25% four times in five, though small ones can be far off."}, "notes": ["The gradients are for atoms at rest. Vzz is the tensor's principal value of largest size. A coupling is the size of eQVzz/h, for the isotope's tabulated quadrupole moment Q (Stone, IAEA, INDC(NDS)-0833, 2021). A site's number counts its element's sites in the structure's order."], "caution": "Some of these results are doubtful; see the notes after them.", "values": {"sites": {"Sc1": {"Vzz_1e21_V_per_m2": 4.81, "asymmetry": 0.72, "Vzz_axis": "at 86° to its shortest bond (to P)", "isotope": "45Sc", "quadrupole_coupling_size_MHz": 25.6, "highest_NQR_line_MHz": 5.18}, "Sc2": {"Vzz_1e21_V_per_m2": -4.34, "asymmetry": 0.23, "Vzz_axis": "towards a neighbouring C", "isotope": "45Sc", "quadrupole_coupling_size_MHz": 23.1, "highest_NQR_line_MHz": 4.92}, "Sc3": {"Vzz_1e21_V_per_m2": 3.3, "asymmetry": 0.75, "Vzz_axis": "at 85° to its shortest bond (to C)", "isotope": "45Sc", "quadrupole_coupling_size_MHz": 17.6, "highest_NQR_line_MHz": 3.54}, "C": {"Vzz_1e21_V_per_m2": 1.87, "asymmetry": 0.4}, "P": {"Vzz_1e21_V_per_m2": -2.79, "asymmetry": 0.84}}}, "structure": {"cell": {"a": 7.172, "b": 10.354, "c": 3.682}, "sites": [["Sc", "2a", 0, 0, 0], ["Sc", "4g", 0.1299, 0.3049, 0], ["Sc", "4h", 0.1816, 0.5634, 0.5], ["C", "2c", 0, 0.5, 0], ["P", "4h", 0.0833, 0.826, 0.5]], "relaxed_in": "r²SCAN", "starting_structure": "a calculated one from the Alexandria database"}, "ground_state": {"method": "r²SCAN", "program": "dft", "energy_above_hull_meV_per_atom": 24, "magnetic_order": "none"}, "notes_on_the_results": {"notes": ["At C and P, a coarser mesh of k-points may change the gradient by up to a quarter, or by 0.04 × 10²¹ V/m² where it is small.", "Where the asymmetry is near 1, Vzz's sign and axis say little."]}, "run_times": {"this_property": ["r²SCAN single point with electric field gradients, 2 runs (16 atoms): 10 s (336 k-points) and 16 s (700 k-points) on 16 vCPUs (AMD EPYC)."]}}